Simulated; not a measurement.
{"formula": "CaMn2Bi2", "space_group": "P2_1/m", "property": "Bader charges", "method": {"name": "r²SCAN, with Bader's analysis of the density", "program": "our DFT code", "known_error": "In our tests on over 100 crystals, our DFT code's and VASP's mean charges of an element differed by 0.01 e in the median, and by about 0.3 e at most, in perchlorates, where our DFT code's match a calculation with all the electrons."}, "notes": ["Sites are numbered by element in the order of the structure's list, and are given only where an element's atoms differ by 0.05 e or more.", "A Bader charge is not an oxidation state: in a salt it's usually smaller, and in an alloy it also counts how the atoms share the space.", "Our own script averages the atoms' charges, and gives any maximum of the density on a bond between two like atoms of a non-metal or metalloid to those atoms.", "The values leave out spin–orbit coupling.", "The remaining notes are on the crystal's structure and ground state.", "Without spin–orbit coupling, the gap in r²SCAN of a compound of Pb, Bi or Po can be far wider than the real one, as it is in PbTe and Bi₂Te₃.", "With spin–orbit coupling a gap in r²SCAN is usually too narrow, so it needn't be nearer the real one than the gap without.", "r²SCAN can choose the wrong magnetic order, or give one to a crystal that really has none."], "values": {"mean_charges_e": {"Ca": 1.4, "Mn": 0.61, "Bi": -1.31}, "charges_of_unlike_sites_e": {"Mn1": 0.72, "Mn2": 0.5, "Bi1": -1.28, "Bi2": -1.35}, "mean_basin_volumes_Å3": {"Ca": 15.5, "Mn": 16.4, "Bi": 42.0}}, "structure": {"cell": {"a": 7.609, "b": 4.389, "c": 7.949, "beta": 93.73}, "sites": [["Ca", "2e", 0.0162, 0.25, 0.2475], ["Mn", "2e", 0.4961, 0.25, 0.1825], ["Mn", "2e", 0.6205, 0.25, 0.579], ["Bi", "2e", 0.2603, 0.25, 0.6115], ["Bi", "2e", 0.7373, 0.25, 0.9193]], "relaxed_in": "r²SCAN", "starting_structure": "a calculated one from the Open Quantum Materials Database"}, "ground_state": {"method": "r²SCAN", "program": "our DFT code", "energy_above_hull_meV_per_atom": 33, "magnetic_order": "antiferromagnetic"}, "notes_on_the_results": {"notes": ["The remaining notes are on the crystal's structure and ground state.", "The crystal lies 33 meV per atom above another structure of this formula, one from the Materials Project in space group P-3m1."]}, "run_times": {"this_property": ["Our DFT code, r²SCAN single point with Bader charges (10 atoms, 168 k-points, spin-polarised): 42 s on 16 vCPUs (AMD EPYC)."]}}